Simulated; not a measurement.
{"property": "capture of carriers at a defect's level", "host": "monoclinic HfO₂", "formula": "HfO2", "space_group": "P2_1/c", "defect": "an interstitial C", "symbol": "C_i", "level": "(+2/+1)", "series": ["Capture at the levels of C_i in monoclinic HfO₂", "Capture at the (+2/+1) level of C_i in monoclinic HfO₂, alone and with a neighbouring defect", "Capture at the (+2/+1) level of interstitials in monoclinic HfO₂", "Capture at the (+2/+1) level of interstitial C, in several hosts"], "method": "Every value is calculated by DFT, and not measured, in our plane-wave PAW DFT code. Each is under its method's name: the screened hybrid HSE06; DD-r²SCAN, which is r²SCAN with a share of 1/ε∞ = 0.22 of unscreened exact exchange; the middle-range hybrid HISS; or plain r²SCAN, whose gap is too narrow. The cell has 144 sites, on r²SCAN's lattice, with one mean-value k-point and smooth cutoffs centred on 510 eV (HSE06 and HISS) and 540 eV (DD-r²SCAN and r²SCAN). Each charge's start came from a search of many sites, shapes and spins in r²SCAN and HSE06. HSE06 relaxed those starts. To find two states that a downhill path joins, one charge's structure is then given the other charge and relaxed. Each method relaxed both states at those spins, and followed each along the line through the minima, with closed shells kept unpolarised. Lower electronic states were searched for at both minima's structures, and not at the other points. The points take a looser SCF tolerance than the default, which moved a test's energy by under 0.2 meV. Where the carrier leaves its orbital on the defect, the difference of the two curves is extended as a straight line. Levels have Kumagai and Oba's correction (Phys. Rev. B 89, 195205), and count from that method's own band edges. The ions beyond the cell are added, as a second vibration that a point charge displaces, to the relaxation energies, Huang–Rhys factors, light, barriers and cross-sections. Cross-sections follow Alkauskas, Yan and Van de Walle (Phys. Rev. B 90, 075202), on each method's anharmonic curves. All take HSE06's electron–phonon coupling with the bands within 26 meV of the edge, uncorrected for the cell's charge, and a point charge's Sommerfeld factor at HSE06's harmonic mean mass. That analysis is by our own code. There is no spin–orbit coupling, dispersion term, vibrational entropy or narrowing of the gap by vibrations.", "lab_check": {"result": "This kind missed most of the marks that were set before it was compared with measurements. Only its levels passed. The figures are HSE06's, mostly for Si, Ge and GaN, and no gate oxide or silicon nitride was checked.", "levels": "Passed in HSE06 and DD-r²SCAN, and missed in the other two. 55 of 57 were found, and missed by 0.13 eV on average (10% of the gap), and by up to 0.67. DD-r²SCAN's missed by 0.13, HISS's by 0.18 and r²SCAN's by 0.28. Differences within a host missed by 0.14 eV, which is 90% of their mean size, though those over 0.2 eV had the right sign in 93% of pairs. The only three in oxides (Ga₂O₃ and ZnO) were all about 0.4 eV too shallow (34 to 71% of their depth). HSE06's gaps of GaN and AlN are 8% too narrow, and the other hybrids' 5 to 16% too wide. Oxides' gaps may be further off.", "relaxation_energies": "Missed. 20 were too large by 0.17 eV on average (53% of the measured mean), as an offset and not a factor, and the other hybrids' were larger still. In GaN about 0.07 eV of that comes from how the measured ones are defined. Changes within a host were good to 28%, and those over 0.1 eV had the right sign in 96% of pairs. Ten phonon energies were 37% too low, largely as they leave out the ions beyond the cell.", "light": "Missed. All 16 energies were too low, by 0.45 eV on average (17%; DD-r²SCAN's missed by 12% and HISS's by 11%) and by up to 1.3 in ZnO, though changes over 0.2 eV within a host all had the right sign. Ten widths in GaN were within 11% on average, but their order was unreliable.", "cross_sections": "Missed badly. 30 of 44 got a value. The 16 that release under three times their relaxation energy were off by a median factor of 10, and by up to 10⁵. The other 14 were off by a median factor of about 6,000, and by up to 10¹⁰ or more, nearly all too low, as were all 7 at attractive centres.", "barriers": "Missed. The cross-sections' own had a value for only 11, which missed by 0.02 eV on average, or as much as their size. Of the 16 classical barriers on the curves, 8 were under 0.1 eV, and the rest were 0.12 to 2.3 eV. So a high barrier or a small cross-section here doesn't show that the real capture is slow."}, "known_error": "A random sample, of 69 levels of 25 defects, was repeated in HSE06 in a cell about twice as large, at one k-point. In gaps over 2 eV the levels moved by 0.3% of the gap on average, the relaxation energies by 1.5% of their mean and the barriers by 5% of theirs. In narrower gaps those were 1.3%, 7% and 27%, the last mostly in a few cases. Cross-sections typically moved under twofold, but at worst by over 10⁵ (in Ge). By the later, fuller set of those repeats, about one in nine distances between the minima, and one in seven Huang–Rhys factors, moved by 10% or more. Searching 26 crossings in all coordinates changed their barriers by about 20% of their mean, and lowered 5 by over 0.1 eV. In a small cell, VASP's HSE06 repeated 172 sums of the two relaxation energies to 0.3% of their mean in the wider gaps, and to 0.5% in the narrower. In one more it ended in another electronic state, and was 55% higher. A barrier that rests on an extended curve is rough. Searching 47 defects again, with three times the random moves, found a state that was over 0.1 eV lower at 5 of their 154 stable charges (3%), all in oxides.", "definitions": "Q is the mass-weighted distance along the straight line from the higher charge's minimum (x = 0) to the lower's (x = 1). A charge's relaxation energy is its energy at the other's structure above its own minimum. Its phonon energy is from the cell's curvature along Q about that minimum, and its Huang–Rhys factor counts the phonons in its relaxation. A barrier on the curves is the least classical energy at which the two states meet, with the carrier at its band's edge. Tunnelling or a crossing off the line can make a real activation energy far lower, and a repulsive centre's field adds to it. Marcus's is (released − λ)²/4λ, for the mean relaxation energy λ, where the two are within twofold. A capture is inverted if it releases more than the final charge's relaxation energy. Light's energies are vertical ones, between the level and that band's edge. They're given where they lie in the gap and both charges keep the carrier on the defect, and don't show that it glows. A width is at half height, for a Gaussian. It takes one vibration along the line for all those in the cell, and so is narrower than they would give wherever soft and stiff ones both take part. A cross-section is for direct capture by many phonons alone, into one final structure, and is the coefficient over √(3kT/m), with the density-of-states mass. It leaves out capture through excited or hydrogen-like states, other vibrations, Auger capture and light, so a real one can be far larger. The carrier is taken to be in its band, though many oxides trap holes by themselves. A host's atom between the sites, with an empty site beside it, has sometimes just swung aside by about 1 Å, with its bonds whole. A small v is a vacancy.", "notes_with_values_in_HSE06_unless_they_name_another_method": ["In this host HSE06 traps a hole with no defect, about 0.11 eV from its band's edge. So a defect binds one only by as much as its level is deeper than that."], "band_gap_eV": {"HSE06": 5.72, "DD-r²SCAN": 6.58, "HISS": 6.58, "r²SCAN": 4.59}, "level_above_valence_band_eV": {"HSE06": 3.57, "DD-r²SCAN": 3.93, "HISS": 4.13, "r²SCAN": 2.7}, "distance_between_the_minima_u½Å": {"HSE06": 2.69, "DD-r²SCAN": 2.65, "HISS": 2.66, "r²SCAN": 2.63}, "longest_move_of_an_atom_Å": {"HSE06": 0.16, "DD-r²SCAN": 0.16, "HISS": 0.16, "r²SCAN": 0.17}, "part_of_each_relaxation_energy_from_ions_beyond_the_cell_eV": 0.28, "states": [{"charge": 2, "net_spin_μB": 0, "structure_in_HSE06": "One C lies between the sites, with 2 O at 1.30 to 1.32 Å and 2 Hf at 2.35 to 2.61 Å.", "relaxation_energy_eV": {"HSE06": 1.67, "DD-r²SCAN": 1.73, "HISS": 1.78, "r²SCAN": 1.57}, "phonon_energy_meV": {"HSE06": 39, "DD-r²SCAN": 41, "HISS": 41, "r²SCAN": 39}, "Huang_Rhys_factor": {"HSE06": 39.0, "DD-r²SCAN": 39.0, "HISS": 40.0, "r²SCAN": 36.0}}, {"charge": 1, "net_spin_μB": 1, "structure_in_HSE06": "One C lies between the sites, with 2 O at 1.41 Å and 2 Hf at 2.32 to 2.39 Å.", "relaxation_energy_eV": {"HSE06": 1.37, "DD-r²SCAN": 1.43, "HISS": 1.48, "r²SCAN": 1.28}, "phonon_energy_meV": {"HSE06": 39, "DD-r²SCAN": 40, "HISS": 41, "r²SCAN": 38}, "Huang_Rhys_factor": {"HSE06": 31.0, "DD-r²SCAN": 32.0, "HISS": 33.0, "r²SCAN": 29.0}}], "electron_capture": {"reaction": "C_i(+2) + e⁻ → C_i(+1)", "centre": "attractive", "energy_released_eV": {"HSE06": 2.15, "DD-r²SCAN": 2.65, "HISS": 2.45, "r²SCAN": 1.88}, "barrier_rests_on_an_extended_curve_in": "DD-r²SCAN, HISS and r²SCAN", "Marcus's_barrier_eV": {"HSE06": 0.07, "DD-r²SCAN": 0.18, "HISS": 0.1, "r²SCAN": 0.04}, "emitted_light_eV": {"HSE06": 0.79, "DD-r²SCAN": 1.22, "HISS": 0.97, "r²SCAN": 0.61}, "its_width_at_0_K_eV": {"HSE06": 0.52, "DD-r²SCAN": 0.54, "HISS": 0.55}, "absorbed_light_that_frees_the_carrier_eV": {"HSE06": 3.82, "DD-r²SCAN": 4.38, "HISS": 4.23, "r²SCAN": 3.45}, "doubts_on_the_cross_section": "With the coupling at C_i(+2) instead, HSE06 gives 3.4e-17 cm². An attractive centre often captures much faster through its hydrogen-like states.", "direct_multiphonon_cross_section_at_300_K_cm²": {"HSE06": 6.1e-16, "DD-r²SCAN": 4e-18, "HISS": 1.4e-16, "r²SCAN": 3.7e-15}, "its_range_among_the_hybrids_in_decades": 2.2, "in_HSE06": {"coupling_eV_per_u½Å": 0.011, "coupling_taken_at": "C_i(+1)", "Sommerfeld_factor_at_300_K": 21.0, "coefficient_at_300_K_cm³_per_s": 5.7e-09, "cross_section_cm²": {"150 K": 6.4e-16, "450 K": 8.2e-16}, "its_activation_energy_near_300_K_eV": 0.01}}, "hole_capture": {"reaction": "C_i(+1) + h⁺ → C_i(+2)", "centre": "repulsive", "energy_released_eV": {"HSE06": 3.57, "DD-r²SCAN": 3.93, "HISS": 4.13, "r²SCAN": 2.7}, "Marcus's_barrier_eV": {"HSE06": 0.69, "DD-r²SCAN": 0.87, "HISS": 0.96, "r²SCAN": 0.29}, "emitted_light_eV": {"HSE06": 1.9, "DD-r²SCAN": 2.2, "HISS": 2.35, "r²SCAN": 1.13}, "its_width_at_0_K_eV": {"HSE06": 0.67, "DD-r²SCAN": 0.69, "HISS": 0.7, "r²SCAN": 0.64}, "absorbed_light_that_frees_the_carrier_eV": {"HSE06": 4.93, "DD-r²SCAN": 5.36, "HISS": 5.61, "r²SCAN": 3.98}, "doubts_on_the_cross_section": "With the coupling at C_i(+1) instead, HSE06 gives 1.3e-24 cm².", "direct_multiphonon_cross_section_at_300_K_cm²": {"HSE06": 9.1e-23, "DD-r²SCAN": 2.4e-24, "HISS": "under 1e-24", "r²SCAN": 1.9e-19}, "in_HSE06": {"coupling_eV_per_u½Å": 0.034, "coupling_taken_at": "C_i(+2)", "Sommerfeld_factor_at_300_K": 0.0014, "coefficient_at_300_K_cm³_per_s": 6e-16, "cross_section_cm²": {"150 K": "under 1e-24", "450 K": 2.5e-21}, "its_activation_energy_near_300_K_eV": 0.2}}, "agreement_between_methods": {"the_level_lies": {"in the gap's upper half": "HSE06, DD-r²SCAN, HISS and r²SCAN"}, "the_lower_barrier_on_the_curves_is": {"the electron's": "HSE06, DD-r²SCAN, HISS and r²SCAN"}, "the_electron's_capture_is": {"inverted": "HSE06, DD-r²SCAN, HISS and r²SCAN"}, "the_hole's_capture_is": {"inverted": "HSE06, DD-r²SCAN, HISS and r²SCAN"}, "range_of_λ_among_the_hybrids_as_percent_of_its_mean": 7}, "atoms_in_HSE06": {"orbital_that_takes_the_carrier": "By Löwdin's projections at x = 0.5 and one k-point, which can make like atoms differ, it has 53% on C1 (mostly p), 9% on O1 (mostly p), 9% on Hf2 (mostly d) and 9% on O2 (mostly p), and 1% on the half of the atoms that is furthest from the defect.", "bonds_and_near_distances_that_change_most_Å_from_+2_to_+1": ["Hf2–C1 2.612 → 2.390", "Hf4–O1 2.503 → 2.319", "O2–Hf3 2.315 → 2.170", "O1–C1 1.299 → 1.407", "O2–C1 1.317 → 1.411", "Hf2–O1 2.252 → 2.159"], "columns": "atom | place at x = 0, in Å from the defect's middle | move to x = 1, in Å | moments at x = 0 and 1, in μB | Bader charges likewise", "nearest_atoms": ["C1 | 0.00 0.00 0.00 | 0.14 -0.01 0.05 | 0.00 0.48 | 1.21 0.56", "O1 | 0.29 -0.86 -0.93 | -0.03 0.02 -0.15 | 0.00 0.11 | -1.35 -1.31", "O2 | 0.65 1.13 -0.21 | -0.02 0.14 -0.08 | 0.00 0.11 | -1.35 -1.31", "Hf1 | -1.23 -0.38 1.97 | 0.06 0.01 -0.04 | 0.00 0.01 | 2.74 2.73", "O3 | -2.04 1.16 0.62 | 0.00 0.00 0.00 | 0.00 0.02 | -1.38 -1.39", "O4 | 0.44 0.76 2.37 | -0.03 0.08 0.05 | 0.00 0.01 | -1.34 -1.34", "O5 | -0.20 -2.09 1.43 | -0.02 -0.04 -0.01 | 0.00 0.01 | -1.35 -1.34", "Hf2 | 2.36 0.01 -1.12 | -0.10 -0.03 0.06 | 0.00 0.11 | 2.73 2.70", "O6 | -1.49 1.15 -1.98 | -0.04 0.01 -0.02 | 0.00 0.00 | -1.41 -1.41", "Hf3 | -1.00 2.70 -0.58 | 0.02 -0.02 -0.01 | 0.00 0.02 | 2.75 2.76", "Hf4 | -0.45 -0.34 -3.26 | 0.01 -0.01 0.04 | 0.00 0.01 | 2.77 2.77"]}, "curves_in_HSE06": {"columns": "x | Q in u½Å | the cell's energy in eV above its own minimum, of C_i(+2) | of C_i(+1). Brackets mark a point that the curve leaves out, as one charge's electrons are changing their state there or before it, and a dash one that wasn't obtained.", "points": ["-1.46 | -3.93 | 2.595 | –", "-1.06 | -2.85 | 1.390 | –", "-0.68 | -1.83 | 0.590 | (2.422)", "-0.32 | -0.86 | 0.134 | 1.698", "0.00 | 0.00 | 0.000 | 1.082", "0.25 | 0.67 | 0.085 | 0.651", "0.50 | 1.35 | 0.343 | 0.306", "0.75 | 2.02 | 0.777 | 0.080", "1.00 | 2.69 | 1.387 | 0.000", "1.33 | 3.59 | 2.468 | 0.153", "1.66 | 4.47 | 3.767 | 0.608", "1.99 | 5.36 | 5.292 | 1.403", "2.34 | 6.31 | (6.904) | 2.599"]}, "host_crystal": {"primitive_cell_Å": ["5.1136 0.0000 -0.0068", "0.0000 5.1816 0.0000", "-0.8647 0.0000 5.2237"], "supercell_matrix": [[-1, 2, -1], [1, 2, 1], [2, -1, -1]], "nearest_image_Å": 12.4, "means_over_directions_in_r²SCAN": {"optical_permittivity": 4.55, "static_permittivity": 17.6, "mean_longitudinal_optical_phonon_meV": 83}, "masses_of_one_band_and_valley_in_HSE06": {"electron": {"density_of_states": 1.6, "harmonic_mean": 1.3}, "hole": {"density_of_states": 3.1, "harmonic_mean": 2.7}}}, "run_times": ["HSE06 relaxation and search for lower electronic states in our DFT code, 3 runs (145 atoms): 27 to 31 s each on one H200.", "HSE06 in our DFT code: both charges' relaxations, the points of both curves, and the searches for lower electronic states (145 atoms): 201 s on one H200.", "HSE06 relaxation of the perfect supercell, and band edges in the primitive cell, in our DFT code (144 atoms): 19 s on one H200.", "HSE06 electron–phonon couplings with the band edges in our DFT code (145 atoms): 143 s on one H200.", "DD-r²SCAN in our DFT code: both charges' relaxations, the points of both curves, and the searches for lower electronic states (145 atoms): 283 s on one H200.", "DD-r²SCAN relaxation of the perfect supercell, and band edges in the primitive cell, in our DFT code (144 atoms): 17 s on one H200.", "HISS in our DFT code: both charges' relaxations, the points of both curves, and the searches for lower electronic states (145 atoms): 265 s on one H200.", "HISS relaxation of the perfect supercell, and band edges in the primitive cell, in our DFT code (144 atoms): 49 s on one H200.", "r²SCAN in our DFT code: both charges' relaxations, the points of both curves, and the searches for lower electronic states (145 atoms): 1,509 s on 32 vCPUs (Intel Xeon).", "r²SCAN relaxation of the perfect supercell, and band edges in the primitive cell, in our DFT code (144 atoms): 20 s on 32 vCPUs (AMD EPYC)."]}